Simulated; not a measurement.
{"formula": "Sc2RuBi", "space_group": "P4/mmm", "property": "relaxed structure and formation energy", "method": {"name": "r²SCAN", "program": "our DFT code", "known_error": "On compounds other than oxides and halides in our tests, it missed measured formation enthalpies by 0.06 eV per atom and volumes by 1.6% on average. Its competing phases and elements may have used any of our builds. Put on one zero, their energies agreed within 0.13 meV per atom in nine of ten, but about one magnetic run in fifty ended in another state."}, "notes": ["A learned potential took the relaxation's first steps, and DFT finished it. No distortion of lower symmetry was looked for, except any that an order of spins or orbitals brings, so the crystal may be unstable against one.", "The values with spin–orbit coupling rest on a further run, with no atom moved. All the others leave it out. In our tests on six compounds, our DFT code and VASP differed by 0.01 eV per atom on average in the coupling's effect on the formation energy.", "The hull is built from a list of measured and predicted phases of these elements, in the same method. Most of those were relaxed by a learned potential and then loosely by DFT, which in a few left the potential's cell as it was.", "In our tests the cohesive energies of 22 transition metals missed by 0.4 eV per atom on average, and a compound carries its elements' errors in proportion.", "Without spin–orbit coupling, which lowers free atoms of Tl, Pb, Bi and Po, the cohesive energy is too high.", "The states at the Fermi level are averaged over about 0.1 eV.", "The formation energy is relative to hcp Sc (ferromagnetic in r²SCAN, unlike the real metal; the moments lower that metal by about 40 meV per Sc atom), hcp Ru and rhombohedral Bi.", "Our list of phases has no other structure of this formula, so none was compared."], "values": {"formation_energy_eV_per_atom": -0.581, "energy_above_hull_meV_per_atom": 124, "cohesive_energy_eV_per_atom": 4.74, "band_gap_eV": 0.0, "states_at_fermi_level_per_eV_per_atom": 0.28, "unenhanced_sommerfeld_coefficient_mJ_per_K2_per_mol_of_atoms": 0.66, "density_g_per_cm3": 7.85, "volume_Å3_per_atom": 21.16, "magnetic_order": "none", "formation_energy_with_spin_orbit_eV_per_atom": -0.562, "band_gap_with_spin_orbit_eV": 0.0, "states_at_fermi_level_with_spin_orbit_per_eV_per_atom": 0.27, "dimensions_of_bonding": 3, "is_polar": false, "nearest_neighbours_Å": {"Sc–Ru": 2.77, "Bi–Bi": 3.27}, "neighbours": {"Sc": "4 Ru at 2.77 Å, 5 Sc (1 at 3.07 and 4 at 3.27 Å) and 4 Bi at 3.36 Å", "Ru": "8 Sc at 2.77 Å [cube]", "Bi": "4 Bi at 3.27 Å and 8 Sc at 3.36 Å [cuboctahedron]"}, "shortest_distances_of_other_pairs_Å": {"Ru–Ru": 3.27, "Ru–Bi": 3.97}, "lowest_mixture_of_other_formulas": [{"formula": "ScBi", "space_group": "P6_3/mmc", "share_of_atoms": 0.5, "formation_energy_eV_per_atom": -0.85, "structure_is_from": "our own calculations"}, {"formula": "ScRu", "space_group": "Pm-3m", "share_of_atoms": 0.5, "formation_energy_eV_per_atom": -0.559, "structure_is_from": "the Materials Project"}], "energy_above_that_mixture_meV_per_atom": 124}, "structure": {"cell": {"a": 3.265, "c": 7.939}, "sites": [["Sc", "2g", 0, 0, 0.1931], ["Ru", "1c", 0.5, 0.5, 0], ["Bi", "1d", 0.5, 0.5, 0.5]], "relaxed_in": "r²SCAN", "before_relaxation": {"source": "a calculated one from the Alexandria database", "space_group": "P4/mmm", "cell": {"a": 3.281, "c": 7.956}, "sites": [["Sc", "2g", 0, 0, 0.1937], ["Ru", "1c", 0.5, 0.5, 0], ["Bi", "1d", 0.5, 0.5, 0.5]]}}, "notes_on_the_results": {"notes": ["No lower state came from starting with parallel spins."]}, "run_times": {"relaxation_and_ground_state": ["The learned potential PET-MAD, first guess at the structure, which DFT may not use (4 atoms): 11 s on 4 vCPUs (Intel Xeon).", "Our DFT code, r²SCAN single point, 4 runs (4 atoms): from 7 s (100 k-points, spin-polarised) to 12 s (384 k-points, spin-polarised, light settings) on 4 vCPUs (AMD EPYC), summing to 33 s.", "Our DFT code, r²SCAN relaxation (4 atoms, 432 k-points, 6 steps): 11 s on 4 vCPUs (AMD EPYC).", "Our DFT code, r²SCAN relaxation (4 atoms, 2,400 k-points, 6 steps): 12 s on 16 vCPUs (AMD EPYC).", "Our DFT code, r²SCAN single point with band energies (4 atoms, 576 k-points, bands at 228 k-points): 14 s on 4 vCPUs (AMD EPYC).", "Our DFT code, r²SCAN single point with density of states (4 atoms, 1,600 k-points): 14 s on 4 vCPUs (AMD EPYC).", "Our DFT code, r²SCAN+SOC single point with density of states (4 atoms, 1,600 k-points): 17 s on 16 vCPUs (AMD EPYC).", "Together these used 13 vCPU-minutes."]}}